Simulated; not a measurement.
{"formula": "Ca5ZnO6", "space_group": "C2/m", "property": "point defect", "of": {"defect": "interstitial Ca"}, "method": {"name": "DD-RSH-CAM supercell at one k-point, with the atoms held where r²SCAN left them after a search in PBEsol, and corrected for its size", "program": "VASP 6.6.1, with our DFT code for the band gap and the permittivities, and pydefect 0.10.1 for the correction"}, "notes": ["Charges from +2 to 0 were calculated, in a supercell of 72 atoms whose images lie 10.0 Å apart. There, at one mean-value k-point, away from Γ, VASP relaxed seven defect structures with PBEsol, and then, with r²SCAN, the best at each charge that the defect held. A relaxation stops, often at its first step in the second functional, once it is predicted to gain under 4 meV more in the first or 8 meV in the second, and that gain is counted. One that runs out of steps may have up to 50 meV left. The size correction (after Kumagai and Oba) uses a static permittivity of 27 to 72 by axis.", "VASP then ran DD-RSH-CAM on four of the defect's structures and on the perfect cell, with the atoms held. Those are the states that were stable in r²SCAN or might become so, and the hybrid hasn't tested any other charge. The valence-band top is the perfect cell's highest level, moved by r²SCAN's step from its k-point to the true top, and the gap of 6.6 eV is DD-RSH-CAM's by our DFT code. DD-RSH-CAM's share of exact exchange falls from 100% at short range to 27% at long range, which is the inverse of the crystal's electronic permittivity, and is half way between at 0.3 Å.", "In our tests on nine oxides of Zn, Cd or main-group metals, DD-RSH-CAM's gap was always wider than the measured one, by 0.7 eV on average. So this gap may be too wide, and levels may lie nearer one edge or both than is given.", "The remaining notes are on the crystal's structure and ground state.", "The gap in r²SCAN is typically 20 to 30% too narrow, by our tests."], "caution": "Some of these results are doubtful; see the notes after them.", "values": {"host_band_gap_eV": 6.57, "stable_charges": [2, 1, 0], "further_charges_may_be_stable": true, "transition_levels": [{"charges": "+2/+1", "above_valence_band_eV": 5.54, "below_conduction_band_eV": 1.03}, {"charges": "+1/0", "above_valence_band_eV": null, "below_conduction_band_eV": null}]}, "structure": {"cell": {"a": 5.769, "b": 10.009, "c": 5.758, "beta": 109.37}, "sites": [["Ca", "2a", 0, 0, 0], ["Ca", "4g", 0, 0.3361, 0], ["Ca", "4h", 0, 0.1672, 0.5], ["Zn", "2d", 0, 0.5, 0.5], ["O", "4i", 0.2589, 0, 0.7417], ["O", "8j", 0.2444, 0.3381, 0.7465]], "relaxed_in": "r²SCAN", "starting_structure": "a calculated one from the Alexandria database"}, "ground_state": {"method": "r²SCAN", "program": "our DFT code", "energy_above_hull_meV_per_atom": 58, "magnetic_order": "none"}, "notes_on_the_results": {"notes": ["As the Fermi level rises through the gap, the defect's charge goes from +2 to +1, then 0. (+2/+1) lies 5.54 eV above the valence-band top and 1.03 eV below the conduction-band bottom. (+1/0) isn't settled: at a charge of 0, a further electron may well be held like the one before it, but this method can't show by how much. It isn't known whether the defect can turn negative.", "Counting from the valence-band top, the study from r²SCAN's energies, in HSE06's gap of 5.1 eV, has (+2/+1) at 3.91 eV; (+1/0) not settled. That puts (+2/+1) 1.23 eV below HSE06's conduction-band bottom. That study's energy at a charge of +1 isn't plain r²SCAN's, whose self-interaction tends to spread a carrier. The trapped electron's energy is taken from its orbital, as calculated in the same structure without that carrier. Not all of that study's levels are settled.", "At a charge of +2, it has 6 O at 2.23 to 2.56 Å and 1 Zn at 2.43 Å, and one Zn atom has moved 2.1 Å away from it. At a charge of +1, with one unpaired electron and 38% of the atoms' spin on one Zn, it has 6 O at 2.33 to 2.38 Å and 1 Zn at 2.82 Å, and one Zn atom has moved 2.7 Å away from it.", "With self-interaction taken out, the study in r²SCAN traps an electron 1.23 eV from the conduction-band bottom, at a charge of +1. Methods can differ by half an eV or more on such a carrier, even on one structure.", "These further numbers aren't settled. By DD-RSH-CAM's own states, at +2, +1 and 0, (+1/0) lies 0.28 eV inside the conduction band.", "Only its likeliest places were calculated, so a lower one may have been missed. At a charge of +2 and +1 it has pushed one Zn so far that it may have taken that atom's site, and left that atom as the interstitial. The two may then cost less apart. Only the nearest neighbours are listed, so longer bonds may be left out."], "on_the_method": {"known_error": "This sort of defect wasn't checked systematically, but donors' levels deeper than 0.1 eV were 0.4 eV from measured ones on average, and anion vacancies' 0.2 eV."}}, "run_times": {"this_property": ["Our DFT code, r²SCAN DFPT permittivity and Born charges with their ground state (12 atoms, 4×4×4 k-mesh, further k-points of its own for the field's response): 17 s on 16 vCPUs (AMD EPYC).", "Our DFT code, RPA@r²SCAN dielectric matrix at one q-point with its ground state (12 atoms, 5 k-points, 654 empty bands, 150 eV screening cutoff): 7 s on 16 vCPUs (AMD EPYC).", "Our DFT code, DD-RSH-CAM single point (12 atoms, 36 k-points): 29 s on 16 vCPUs (AMD EPYC).", "Our DFT code, DD-RSH-CAM's screened stand-in single point with band energies (12 atoms, 36 k-points, bands at 4 k-points): 54 s on 16 vCPUs (AMD EPYC).", "Our DFT code, r²SCAN single point (12 atoms, 4×4×4 k-mesh): 4 s on 4 vCPUs (AMD EPYC 9R45).", "Our DFT code, HSE06 single point with band energies (12 atoms, 36 k-points, bands at 4 k-points): 48 s on 16 vCPUs (AMD EPYC).", "Our DFT code, r²SCAN single point with band energies (12 atoms, 5×5×5 k-mesh, bands at 4 k-points): 12 s on 4 vCPUs (AMD EPYC).", "Our DFT code, r²SCAN DFPT Γ-point phonons, permittivity and Born charges with their ground state (12 atoms, 4×4×4 k-mesh, further k-points of its own for the field's response): 31 s on 16 vCPUs (AMD EPYC).", "pydefect, finite-size charge corrections, 15 runs: 2 to 4 s each on 4 vCPUs, summing to 35 s.", "Its runs, timed or not, include those on the perfect crystal, and the semilocal search for the defect's structures."]}}